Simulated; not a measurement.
{"formula": "YCu10Zn2", "space_group": "Fmmm", "property": "electric field gradients and quadrupole couplings", "method": {"name": "r²SCAN", "program": "dft", "known_error": "In our tests on 74 crystals, 83 quadrupole couplings of various elements lay typically 10% from the measured ones, and within 25% four times in five, though small ones can be far off."}, "notes": ["The gradients are for atoms at rest. Vzz is the tensor's principal value of largest size. A coupling is the size of eQVzz/h, for the isotope's tabulated quadrupole moment Q (Stone, IAEA, INDC(NDS)-0833, 2021). A site's number counts its element's sites in the structure's order."], "caution": "Some of these results are doubtful; see the notes after them.", "values": {"sites": {"Y": {"Vzz_1e21_V_per_m2": 0.76, "asymmetry": 0.59}, "Cu1": {"Vzz_1e21_V_per_m2": 3.55, "asymmetry": 0.96, "Vzz_axis": "at 63° to its shortest bond (to Cu)", "isotope": "63Cu", "quadrupole_coupling_size_MHz": 18.9, "highest_NQR_line_MHz": 10.8}, "Cu2": {"Vzz_1e21_V_per_m2": -3.07, "asymmetry": 0.18, "Vzz_axis": "at 30° to its shortest bond (to Cu)", "isotope": "63Cu", "quadrupole_coupling_size_MHz": 16.3, "highest_NQR_line_MHz": 8.2}, "Cu3": {"Vzz_1e21_V_per_m2": 1.92, "asymmetry": 0.73, "Vzz_axis": "towards a neighbouring Cu", "isotope": "63Cu", "quadrupole_coupling_size_MHz": 10.2, "highest_NQR_line_MHz": 5.55}, "Zn": {"Vzz_1e21_V_per_m2": -2.83, "asymmetry": 0.0, "isotope": "67Zn", "quadrupole_coupling_size_MHz": 8.35, "highest_NQR_line_MHz": 2.51}}}, "structure": {"cell": {"a": 4.813, "b": 11.83, "c": 12.077}, "sites": [["Y", "4a", 0, 0, 0], ["Cu", "8e", 0.25, 0.25, 0], ["Cu", "16m", 0, 0.1121, 0.3898], ["Cu", "16m", 0, 0.1807, 0.1756], ["Zn", "8d", 0.25, 0, 0.25]], "relaxed_in": "r²SCAN", "starting_structure": "a calculated one from the Alexandria database"}, "ground_state": {"method": "r²SCAN", "program": "dft", "energy_above_hull_meV_per_atom": 31, "magnetic_order": "none"}, "notes_on_the_results": {"notes": ["By Löwdin's projections, Cu1's d orbitals hold 9.78 electrons, and dxy + dx²−y² − (dxz + dyz)/2 − dz² is 0.00, with z along the axis of Vzz; Cu2's d orbitals hold 9.78 electrons, and dxy + dx²−y² − (dxz + dyz)/2 − dz² is +0.01, with z along the axis of Vzz; Cu3's d orbitals hold 9.80 electrons, and dxy + dx²−y² − (dxz + dyz)/2 − dz² is +0.01, with z along the axis of Vzz. These counts move charge from anions to cations, so they compare only between sites with like neighbours, and to about 0.03 electron. A positive imbalance makes Vzz more positive, but uneven p orbitals, which aren't counted, often outweigh it.", "At Y and Zn, a coarser mesh of k-points may change the gradient by up to a quarter, or by 0.04 × 10²¹ V/m² where it is small.", "Where the asymmetry is near 1, Vzz's sign and axis say little."]}, "run_times": {"this_property": ["r²SCAN single point with electric field gradients, 2 runs (13 atoms): 14 s (500 k-points) and 23 s (1,215 k-points) on 16 vCPUs (AMD EPYC).", "r²SCAN single point (13 atoms, 500 k-points): 21 s on 16 vCPUs (AMD EPYC).", "Together these used 15 vCPU-minutes."]}}